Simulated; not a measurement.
{"formula": "YAuSe2", "space_group": "Pmn2_1", "property": "Bader charges", "method": {"name": "r²SCAN+rVV10, with Bader's analysis of the density", "program": "our DFT code", "known_error": "In our tests on over 100 crystals, our DFT code's and VASP's mean charges of an element differed by 0.01 e in the median, and by about 0.3 e at most, in perchlorates, where our DFT code's match a calculation with all the electrons."}, "notes": ["A Bader charge is not an oxidation state: in a salt it's usually smaller, and in an alloy it also counts how the atoms share the space.", "Our own script averages the atoms' charges, and gives any maximum of the density on a bond between two like atoms of a non-metal or metalloid to those atoms.", "The values leave out spin–orbit coupling.", "The remaining notes are on the crystal's structure and ground state.", "The gap in r²SCAN+rVV10 is typically 20 to 30% too narrow, by our tests.", "With spin–orbit coupling a gap in r²SCAN+rVV10 is usually too narrow, so it needn't be nearer the real one than the gap without."], "values": {"mean_charges_e": {"Y": 2.0, "Au": -0.12, "Se": -0.94}, "mean_basin_volumes_Å3": {"Y": 15.4, "Au": 25.7, "Se": 29.3}}, "structure": {"cell": {"a": 4.243, "b": 7.33, "c": 6.412}, "sites": [["Y", "2a", 0, 0.2481, 0], ["Au", "2a", 0, 0.7626, 0.058], ["Se", "2a", 0, 0.5361, 0.3348], ["Se", "2a", 0, 0.9348, 0.7292]], "relaxed_in": "r²SCAN+rVV10", "starting_structure": "a calculated one from the Alexandria database"}, "ground_state": {"method": "r²SCAN+rVV10", "program": "our DFT code", "energy_above_hull_meV_per_atom": 68, "magnetic_order": "none"}, "run_times": {"this_property": ["Our DFT code, r²SCAN+rVV10 single point with Bader charges (8 atoms, 200 k-points): 24 s on 4 vCPUs (AMD EPYC)."]}}